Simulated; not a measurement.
{"formula": "KNbF6", "space_group": "P4_2/mcm", "property": "large polarons", "method": {"name": "r²SCAN, by Fröhlich's model and Feynman's solution of it, from the band masses, the Born charges and the vibrations at Γ", "program": "dft", "known_error": "In our tests on six simple semiconductors and halides, the electrons' coupling lay within 20% of the value that follows from measurements in five (listed by Devreese, arXiv:cond-mat/0004497) and was half of it in CuCl (whose measured phonon we took from memory), and holes, edges of d or f bands and compounds of Pb, Bi or Po weren't tested."}, "notes": ["Masses are in electron masses, at the polar phonons' energy from each band edge, and α is the Fröhlich coupling. The model leaves out short-range forces, which can trap a carrier whatever its α.", "The remaining notes are on the crystal's structure and ground state.", "The gap of a halide in r²SCAN is typically 25 to 35% too narrow, by our tests."], "caution": "Some of these results are doubtful; see the notes after them.", "structure": {"cell": {"a": 5.262, "c": 9.673}, "sites": [["K", "2b", 0, 0, 0.25], ["Nb", "2c", 0.5, 0.5, 0], ["F", "4i", 0.2429, 0.2429, 0], ["F", "8o", 0.3181, 0.3181, 0.362]], "relaxed_in": "r²SCAN", "starting_structure": "a calculated one from the Materials Project"}, "values": {"electron_frohlich_coupling": null, "electron_polaron_binding_meV": null, "electron_polaron_mass_m_e": null, "hole_frohlich_coupling": null, "hole_polaron_binding_meV": null, "hole_polaron_mass_m_e": null, "mean_longitudinal_polar_phonon_meV": null}, "ground_state": {"method": "r²SCAN", "program": "dft", "energy_above_hull_meV_per_atom": 0, "magnetic_order": "none"}, "notes_on_the_results": {"notes": ["A vibration at Γ is too near zero to tell whether the crystal would distort. It lies at 22i cm⁻¹, and its kinetic energy is 100% F.", "ε∞ is 2.05. What follows is for the undistorted crystal, and leaves out any vibration that stays imaginary with the long wave's own field. By the others, 1/ε∞ − 1/ε₀, as a mean over directions, is 0.359. The longitudinal polar modes that screen most lie between 5 and 86 meV. One mean stands for them only roughly. Of all this, only ε∞ counts as a value.", "Electrons, at M: their bands are flat in some direction, so they have no mass, and the model doesn't apply.", "Holes, at Γ: the conductivity mass is 7.0, and α uses ⟨√m⟩² = 7.0. Summed over the polar modes, α is 23.32, and with a mean phonon of 29 meV the length √(ħ/2mω) is 4.4 Å. The polaron is bound by 1730 meV, and its mass is 38000. The polaron's binding and mass are unsure, since so strongly coupled a carrier may well trap itself and hop, which a large polaron's model doesn't describe. None of these numbers for the holes counts as a value, since the crystal may distort, and since in r²SCAN another valley at X, or a flat stretch of the band, lies within 0.05 eV of their edge, and the model leaves that out.", "The remaining notes are on the crystal's structure and ground state.", "The crystal's relaxation began in space group P-4c2 with 16 atoms in the primitive cell, and ended within 0.03 Å of the higher symmetry of space group P4_2/mcm."]}, "run_times": {"this_property": ["r²SCAN DFPT Γ-point phonons, permittivity and Born charges with their ground state (16 atoms, 36 k-points, further k-points of its own for the field's response): 19 s on 16 vCPUs (AMD EPYC).", "r²SCAN single point with band energies, 6 runs (16 atoms, 36 k-points): from 7 s (bands at 10 k-points) to 14 s (bands at 49 k-points) on 4 vCPUs (AMD EPYC), summing to 60 s.", "Together these used 9.1 vCPU-minutes."]}}